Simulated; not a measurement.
{"formula": "Tl3Np2VS6", "space_group": "C2/m", "property": "relaxed structure and formation energy", "method": {"name": "r²SCAN", "program": "dft", "known_error": "On compounds of Pa to Cm in our tests, with or without rVV10, it missed over 50 measured formation enthalpies by 0.07 to 0.08 eV per atom and 147 volumes by 2.2% on average."}, "notes": ["A learned potential took the relaxation's first steps, and DFT finished it. No distortion of lower symmetry was looked for, except any that an order of spins or orbitals brings, so the crystal may be unstable against one.", "The values with spin–orbit coupling rest on a further run, with no atom moved and the spins started along c. All the others leave it out. With Pa to Cm we haven't tested the coupling's effect on the formation energy against measurement, and it can differ much between functionals and between programs.", "The hull is built from a list of measured and predicted phases of these elements, in the same method. Most of those were relaxed by a learned potential and then loosely by DFT, which in a few left the potential's cell as it was.", "In our tests the cohesive energies of 22 transition metals missed by 0.4 eV per atom on average, and a compound carries its elements' errors in proportion.", "In our tests the cohesive energies of Th to Cm missed by up to 1 eV per atom.", "Without spin–orbit coupling, which lowers free atoms of Tl, Pb, Bi and Po, the cohesive energy is too high.", "A label such as Tl1 counts that element's sites, in the structure's order.", "Our list of phases has no other structure of this formula, so none was compared.", "A partly filled 5f shell has several states in r²SCAN, and a calculation can end in one that is up to 0.1 eV per atom above the lowest, with another gap and another ranking of the magnetic orders.", "The moments on neptunium are the spins alone, without the orbital moment, which opposes the spin and is usually as large or larger. The real moments on neptunium, and their order, may be quite different, or they may vanish.", "Neptunium has no stable isotope, so this crystal is radioactive.", "Its two gaps alone don't show whether spin–orbit coupling has inverted the bands.", "r²SCAN can give a metal moments that are too large, or that the real one lacks, and can choose the wrong order."], "caution": "Some of these results are doubtful; see the notes after them.", "structure": {"cell": {"a": 6.884, "b": 11.774, "c": 7.825, "beta": 106.48}, "sites": [["Tl", "2a", 0, 0, 0], ["Tl", "4g", 0, 0.3311, 0], ["Np", "4h", 0, 0.1674, 0.5], ["V", "2d", 0, 0.5, 0.5], ["S", "4i", 0.252, 0, 0.698], ["S", "8j", 0.2221, 0.3428, 0.6922]], "relaxed_in": "r²SCAN", "before_relaxation": {"source": "a calculated one from the Alexandria database", "space_group": "C2/m", "cell": {"a": 6.71, "b": 11.591, "c": 7.925, "beta": 106.4}, "sites": [["Tl", "2a", 0, 0, 0], ["Tl", "4g", 0, 0.3286, 0], ["Np", "4h", 0, 0.1661, 0.5], ["V", "2d", 0, 0.5, 0.5], ["S", "4i", 0.2521, 0, 0.693], ["S", "8j", 0.2188, 0.3439, 0.6878]]}}, "values": {"formation_energy_eV_per_atom": -1.314, "energy_above_hull_meV_per_atom": 44, "cohesive_energy_eV_per_atom": 4.43, "band_gap_eV": 0.0, "states_at_fermi_level_per_eV_per_atom": 0.17, "unenhanced_sommerfeld_coefficient_mJ_per_K2_per_mol_of_atoms": 0.4, "density_g_per_cm3": 7.27, "volume_Å3_per_atom": 25.34, "magnetic_order": "ferromagnetic", "kind_of_order_is_decided_in_this_method": false, "net_moment_μB_per_formula_unit": 10.0, "formation_energy_with_spin_orbit_eV_per_atom": -1.253, "band_gap_with_spin_orbit_eV": 0.11, "dimensions_of_bonding": 3, "is_polar": false, "nearest_neighbours_Å": {"V–S": 2.59, "Np–S": 2.75, "Tl–S": 3.19}, "neighbours": {"Tl1": "6 S (4 at 3.20 and 2 at 3.30 Å)", "Tl2": "6 S (2 at 3.19, 2 at 3.20 and 2 at 3.32 Å)", "Np": "6 S (4 at 2.75 and 2 at 2.79 Å) [NpS₆ octahedron, angles 82 to 96°]", "V": "6 S (4 at 2.59 and 2 at 2.61 Å) [VS₆ octahedron]", "S1": "1 V at 2.61 Å, 2 Np at 2.79 Å and 3 Tl (2 at 3.19 and 1 at 3.30 Å)", "S2": "1 V at 2.59 Å, 2 Np at 2.75 Å and 3 Tl (2 at 3.20 and 1 at 3.32 Å)"}, "shortest_distances_of_other_pairs_Å": {"Tl–Tl": 3.9, "Np–V": 3.92, "Np–Np": 3.94}, "lowest_mixture_of_other_formulas": [{"formula": "Tl4NpS4", "space_group": "C2/m", "share_of_atoms": 0.562, "formation_energy_eV_per_atom": -0.99, "structure_is_from": "Alexandria"}, {"formula": "Np2S3", "space_group": "Pnma", "share_of_atoms": 0.26, "formation_energy_eV_per_atom": -2.181, "structure_is_from": "the Materials Project"}, {"formula": "VS", "space_group": "Cmcm", "share_of_atoms": 0.104, "formation_energy_eV_per_atom": -1.319, "structure_is_from": "the Materials Project"}, {"formula": "V3S4", "space_group": "C2/m", "share_of_atoms": 0.073, "formation_energy_eV_per_atom": -1.304, "structure_is_from": "the Materials Project"}], "energy_above_that_mixture_meV_per_atom": 44}, "notes_on_the_results": {"notes": ["The states at the Fermi level are averaged over about 0.1 eV. Its bands overlap so little that this average may be what gives it most of them, so they and the Sommerfeld coefficient are only rough.", "Through its 6 S, each Tl shares edges with 6 Tl, 4 Np and 2 V, and corners with 4 Np and 2 V. Through its 6 S, Np shares edges with 6 Tl, 3 Np and 3 V, and corners with 6 Tl. Through its 6 S, V shares edges with 6 Tl and 6 Np, and corners with 6 Tl.", "The formation energy is relative to hcp Tl, α-Np, bcc V and orthorhombic S₈.", "The magnetic order is undecided, since the lowest states are too close to rank with confidence.", "It has no gap, as the valence and conduction bands overlap, by at least 0.05 eV. r²SCAN puts the filled 5f levels of neptunium too high and the empty ones too low, which can close a gap, and then makes its magnetic order unreliable.", "Its bands, in r²SCAN, touch or overlap only slightly, and that functional can close a real gap."]}, "run_times": {"relaxation_and_ground_state": ["The learned potential PET-OMat, first guess at the structure, which DFT may not use (12 atoms): 9 s on 4 vCPUs (AMD EPYC).", "r²SCAN single point (12 atoms, 40 k-points, spin-polarised): 6.5 min on 4 vCPUs (Intel Xeon).", "r²SCAN single point, 17 runs (spin-polarised, light settings): from 29 s (12 atoms, 192 k-points) to 22 min (24 atoms, 90 k-points) on 16 vCPUs, summing to 46 min.", "r²SCAN relaxation, 7 runs (spin-polarised): from 1.8 min (24 atoms, 168 k-points, 2 steps) to 55 min (48 atoms, 84 k-points, 2 steps) on 16 vCPUs, summing to 92 min.", "r²SCAN single point with band energies, 6 runs (12 atoms, 336 k-points, spin-polarised): from 2.2 min (bands at 22 k-points) to 8.7 min (bands at 15 k-points) on 16 vCPUs (Intel Xeon), summing to 25 min.", "r²SCAN single point with density of states (12 atoms, 63 k-points, 504-point k-mesh for the density of states, spin-polarised): 57 s on 16 vCPUs (Intel Xeon).", "r²SCAN+SOC single point with density of states (12 atoms, 63 k-points, 504-point k-mesh for the density of states): 2.7 min on 16 vCPUs (AMD EPYC).", "r²SCAN+SOC single point with band energies, 2 runs (12 atoms, 63 k-points): 3.8 min (bands at 18 k-points) and 16 min (with a search for the band edges over many further k-points) on 16 vCPUs (Intel Xeon).", "Together these used 50 vCPU-hours."]}}